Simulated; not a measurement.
{"subject": "Diffusion of Ta along the coincidence interface of Ir(111) with O-terminated α-quartz SiO2(0001)", "series": ["Solutes and the host's own atoms diffusing along the coincidence interface of Ir(111) with O-terminated α-quartz SiO2(0001), in which the moving element changes", "Diffusion of Ta along interfaces of Ir (fcc), in which the liner or cap changes"], "method": "Plane-wave PAW r²SCAN, at a cutoff of 570 eV, with no spin–orbit coupling, zero-point energy, tunnelling or entropy. The periodic cell has 146 sites and one defect, 9.8 Å from its images. Its size is fixed, as are the atoms at its second interface, 12.7 Å away through the Ir and 11.2 Å on the other side. The perfect crystal's cell has 108 sites, and meshes that are about as dense. A learned potential proposed the defect's forms and the hops between them, some of several atoms at once, from 4.5 Å into the Ir, where heights are negative, to 1.0 Å beyond the interface. The guest wasn't tried on the sites of the SiO2 or inside that, where it may lie lower. An optimiser of ours then relaxed on r²SCAN's forces the forms that might be lowest, and the forms and saddles of the lowest routes, aiming at 0.03 eV/Å, on 6 k-points and with a Gaussian smearing of 0.25 eV. Those runs had no spin. It passed by those of the host's hops that the potential, corrected by the case's DFT results, put about 0.3 eV or more under their route's top. For some lesser hop it found only a path that stays under the route's top, and no saddle. Hops in which atoms pass from site to site in a ring round the cell were left out. Each relaxed hop was traced from end to end, in steps that move no atom by more than about 1 Å, so a short one may have no points but its ends and its top. No frequencies were calculated. Each energy is a single point on 31 k-points, with a search for lower electronic states, extrapolated from a smearing of 0.15 eV. There the program solves a few k-points and interpolates to the rest, and the search's trials take a coarser mesh. The other methods are such single points on r²SCAN's deciding structures, on 31 k-points, scaled to their own volume of Ir: PBEsol (510 eV, lengths × 0.9959) and RPBE (510 eV, lengths × 1.011). Lengths, charges and moments are r²SCAN's. A route is a chain of hops that carries Ta on without end, at least partly along the named direction, and its migration barrier is its highest point over that defect's lowest form. A guest and its vacancy or extra atom travel together, within about half the cell's width, so routes on which they part are left out. Each activation energy counts from the lowest state in its own cell, so where the interface binds the mover it can have a higher one than the crystal and still carry more. An activation energy adds the cost of forming that defect from the lowest state of Ta in the same cell, with the host's atoms taken from or given to the perfect crystal.", "known_errors": "In random cases without a gap, a second search, twice as hard and on another potential, changed the easiest direction's value by 0.03 eV on average (2% of the mean value), and by over 0.1 eV in 4 of 32, and the other direction's by 0.02 eV on average (1% of the mean value), and by over 0.1 eV in 3 of 32. In tests, mostly of metals' grain boundaries, a new search in a cell of about twice the area changed the easiest direction's value by 0.15 eV on average (8% of the mean value), and by over 0.1 eV in 7 of 12, and the other direction's by 0.13 eV on average (6% of the mean value), and by over 0.1 eV in 3 of 11. One ordered boundary or interface at 0 K isn't a real one, which is more disordered and has many routes.", "lab_check": "This sort missed its lab check, of activation energies along wires' interfaces. Differences between liners or caps were off by 0.39 eV, or 128% of their measured size. Real liners and caps are often amorphous, and ours are crystals.", "clean_interface": {"method": "r²SCAN", "surface_cells_of_wire_and_partner": [13, 4], "angle_between_their_shortest_lattice_vectors_deg": 13.9, "wire_strain_percent": 0, "partner_principal_strains_percent": [-0.4, -0.4], "wire_thickness_A": 12.7, "partner_thickness_A": 11.1, "wire_atoms_in_a_full_layer": 13, "wire_atoms_added_at_the_interface": 0, "wires_outer_layers": [{"atoms": 13, "spacing_from_the_partners_first_layer_A": 1.86}], "pairs_across_the_interface": {"Ir-O": {"shortest_A": 1.94, "within_2.48_A": {"pairs_per_nm2": 14.4, "mean_A": 2.1}}, "Ir-Si": {"shortest_A": 3.01, "within_3.02_A": {"pairs_per_nm2": 1.2, "mean_A": 3.01}}}, "work_of_parting_one_layer_within_the_wire_J_m2": 5.17, "partner": "Every layer of it has distorted, by 0.25 to 0.74 Å.", "found_by": "learned potentials' searches over translations and the number of the wire's atoms, with the lowest forms relaxed in r²SCAN. The orientation and termination were chosen, and the interface was kept sharp."}, "doubts": ["Some of these results are doubtful; see the notes after them."], "in_the_perfect_crystal": [{"defect": "Ta on a site", "searched": {"PET-MAD": {"starts": 5, "forms": 1}, "r²SCAN": {"forms": 1}}, "forms": [{"form": "A", "Ta": {"neighbours_A": {"Ir": [2.72, 2.72, 2.72, 2.72, 2.72, 2.72, 2.72, 2.72, 2.72, 2.72, 2.72, 2.72]}, "next_atom_beyond_those_A": 3.84, "Voronoi_volume_A3": 14.2, "from_the_nearest_Ir_site_A": 0.0, "Bader_charge_e": 1.77}, "over_the_lowest_form_eV": {"r²SCAN": 0.0}}], "lowest_form_over_the_lowest_state_of_Ta_here_eV": {"r²SCAN": 0.0, "PBEsol": 0.0, "RPBE": 0.0}}, {"defect": "Ta in place of Ir, with one Ir vacancy", "searched": {"PET-MAD": {"starts": 20, "forms": 5, "paths": 15}, "r²SCAN": {"forms": 3, "paths": 2, "further_tops_looked_at": 2}}, "forms": [{"form": "A", "Ta": {"neighbours_A": {"Ir": [2.7, 2.7, 2.7, 2.7, 2.72, 2.72, 2.73, 2.74, 2.74, 2.74, 2.74, 2.78]}, "next_atom_beyond_those_A": 3.81, "Voronoi_volume_A3": 14.3, "from_the_nearest_Ir_site_A": 0.05, "Bader_charge_e": 1.78}, "emptiest_Ir_site_before_it_was_emptied": {"neighbours_A": {"Ir": [2.72, 2.72, 2.72, 2.72, 2.72, 2.72, 2.72, 2.72, 2.72, 2.72, 2.72, 2.72]}, "next_atom_beyond_those_A": 3.84, "Voronoi_volume_A3": 14.2}, "nearest_atom_to_that_site_now_A": 2.66, "Ta_to_that_A": 5.39, "over_the_lowest_form_eV": {"r²SCAN": 0.0}}, {"form": "B", "Ta": {"neighbours_A": {"Ir": [2.71, 2.71, 2.71, 2.72, 2.72, 2.72, 2.72, 2.72, 2.72, 2.72, 2.74, 2.74]}, "next_atom_beyond_those_A": 3.84, "Voronoi_volume_A3": 14.2, "from_the_nearest_Ir_site_A": 0.0, "Bader_charge_e": 1.76}, "emptiest_Ir_site_before_it_was_emptied": {"neighbours_A": {"Ir": [2.72, 2.72, 2.72, 2.72, 2.72, 2.72, 2.72, 2.72, 2.72, 2.72, 2.72, 2.72]}, "next_atom_beyond_those_A": 3.84, "Voronoi_volume_A3": 14.2}, "nearest_atom_to_that_site_now_A": 2.67, "Ta_to_that_A": 4.71, "over_the_lowest_form_eV": {"r²SCAN": 0.24}}, {"form": "C", "Ta": {"neighbours_A": {"Ir": [2.67, 2.67, 2.67, 2.67, 2.71, 2.71, 2.76, 2.76, 2.76, 2.76, 2.78]}, "next_atom_beyond_those_A": 3.74, "Voronoi_volume_A3": 15.4, "from_the_nearest_Ir_site_A": 0.09, "Bader_charge_e": 1.77}, "emptiest_Ir_site_before_it_was_emptied": {"neighbours_A": {"Ir": [2.72, 2.72, 2.72, 2.72, 2.72, 2.72, 2.72, 2.72, 2.72, 2.72, 2.72, 2.72]}, "next_atom_beyond_those_A": 3.84, "Voronoi_volume_A3": 14.2}, "nearest_atom_to_that_site_now_A": 2.63, "Ta_to_that_A": 2.63, "over_the_lowest_form_eV": {"r²SCAN": 0.24}}], "lowest_form_over_the_lowest_state_of_Ta_here_eV": {"r²SCAN": 1.54, "PBEsol": 1.79, "RPBE": 1.46}, "main_hops": [{"hop": 1, "between_forms": ["C", "C"], "atoms_that_move_A": [["Ta", 2.54]], "Ta_at_the_top": {"neighbours_A": {"Ir": [2.49, 2.49, 2.49, 2.49, 2.95, 2.95, 2.95, 2.95]}, "next_atom_beyond_those_A": 3.58, "Voronoi_volume_A3": 17.9, "Bader_charge_e": 1.77}, "top_over_its_two_ends_eV": {"r²SCAN": [2.39, 2.39]}, "top_over_the_lowest_form_eV": {"r²SCAN": 2.62}}, {"hop": 2, "between_forms": ["C", "B"], "atoms_that_move_A": [["Ir", 2.66]], "Ir_at_the_top": {"neighbours_A": {"Ir": [2.49, 2.49, 2.49, 2.5, 2.86, 2.91, 2.91, 2.96]}, "next_atom_beyond_those_A": 3.53, "Voronoi_volume_A3": 17.8, "Bader_charge_e": 0.06}, "top_over_its_two_ends_eV": {"r²SCAN": [2.6, 2.6]}, "top_over_the_lowest_form_eV": {"r²SCAN": 2.84}}], "lowest_route_in_any_direction": {"hops_in_a_repeat": 7, "repeat_A": 2.72, "highest_hop": 2, "migration_barrier_eV": {"r²SCAN": 2.84, "PBEsol": 2.95, "RPBE": 2.65}}}, {"defect": "Ta as an interstitial, or on a site beside an interstitial Ir atom", "not_calculated": "The learned potential put this defect's forms, and any routes that it found, over 1 eV above another's."}], "at_the_interface": [{"defect": "Ta on a site", "searched": {"PET-MAD": {"starts": 42, "forms": 25}, "r²SCAN": {"forms": 2}}, "forms": [{"form": "A", "Ta": {"height_A": -0.32, "neighbours_A": {"O": [1.91, 2.06]}, "next_atom_beyond_those_A": 2.72, "Voronoi_volume_A3": 13.9, "from_the_nearest_Ir_site_A": 0.35, "Bader_charge_e": 2.17}, "over_the_lowest_form_eV": {"r²SCAN": 0.0}}], "lowest_form_over_the_lowest_state_of_Ta_here_eV": {"r²SCAN": 0.18, "PBEsol": 0.0, "RPBE": 0.0}}, {"defect": "Ta in place of Ir, with one Ir vacancy", "searched": {"PET-MAD": {"starts": 292, "forms": 323, "paths": 252}, "r²SCAN": {"forms": 44, "paths": 15, "further_tops_looked_at": 15}}, "forms": [{"form": "A", "Ta": {"height_A": -0.33, "neighbours_A": {"O": [1.9, 2.06]}, "next_atom_beyond_those_A": 2.7, "Voronoi_volume_A3": 13.8, "from_the_nearest_Ir_site_A": 0.36, "Bader_charge_e": 2.17}, "emptiest_Ir_site_before_it_was_emptied": {"height_A": -0.98, "neighbours_A": {"O": [2.3, 2.79], "Ir": [2.63, 2.64, 2.66, 2.68, 2.72, 2.72, 2.72, 2.74, 2.76]}, "next_atom_beyond_those_A": 3.38, "Voronoi_volume_A3": 14.3}, "nearest_atom_to_that_site_now_A": 2.46, "Ta_to_that_A": 4.75, "host_atoms_well_off_their_sites": 1, "over_the_lowest_form_eV": {"r²SCAN": 0.0}}, {"form": "B", "Ta": {"height_A": -0.39, "neighbours_A": {"O": [1.89, 1.99]}, "next_atom_beyond_those_A": 2.69, "Voronoi_volume_A3": 13.9, "from_the_nearest_Ir_site_A": 0.3, "Bader_charge_e": 2.2}, "emptiest_Ir_site_before_it_was_emptied": {"height_A": -1.0, "neighbours_A": {"O": [2.06]}, "next_atom_beyond_those_A": 2.62, "Voronoi_volume_A3": 13.9}, "nearest_atom_to_that_site_now_A": 2.16, "Ta_to_that_A": 2.86, "host_atoms_well_off_their_sites": 2, "over_the_lowest_form_eV": {"r²SCAN": 0.09}}, {"form": "C", "Ta": {"height_A": -0.43, "neighbours_A": {"O": [1.9, 2.04]}, "next_atom_beyond_those_A": 2.7, "Voronoi_volume_A3": 14.5, "from_the_nearest_Ir_site_A": 0.27, "Bader_charge_e": 2.17}, "emptiest_Ir_site_before_it_was_emptied": {"height_A": -0.95, "neighbours_A": {"O": [2.15]}, "next_atom_beyond_those_A": 2.64, "Voronoi_volume_A3": 14.3}, "nearest_atom_to_that_site_now_A": 2.57, "Ta_to_that_A": 2.6, "over_the_lowest_form_eV": {"r²SCAN": 0.23}}, {"form": "D", "Ta": {"height_A": -0.28, "neighbours_A": {"O": [1.91, 2.09, 2.31]}, "next_atom_beyond_those_A": 2.63, "Voronoi_volume_A3": 13.5, "from_the_nearest_Ir_site_A": 0.74, "Bader_charge_e": 2.27}, "emptiest_Ir_site_before_it_was_emptied": {"height_A": -0.67, "neighbours_A": {"O": [2.12, 2.17]}, "next_atom_beyond_those_A": 2.66, "Voronoi_volume_A3": 13.6}, "nearest_atom_to_that_site_now_A": 2.28, "Ta_to_that_A": 2.96, "host_atoms_well_off_their_sites": 2, "over_the_lowest_form_eV": {"r²SCAN": 1.79}}], "lowest_form_over_the_lowest_state_of_Ta_here_eV": {"r²SCAN": 0.47, "PBEsol": 0.36, "RPBE": 0.04}, "main_hops": [{"hop": 1, "between_forms": ["C", "D"], "atoms_that_move_A": [["Ta", 2.84], ["O", 0.84], ["O", 0.83]], "Ta_at_the_top": {"height_A": -0.71, "neighbours_A": {"O": [1.87]}, "next_atom_beyond_those_A": 2.47, "Voronoi_volume_A3": 17.5, "Bader_charge_e": 2.01}, "top_over_its_two_ends_eV": {"r²SCAN": [3.06, 1.5]}, "top_over_the_lowest_form_eV": {"r²SCAN": 3.29}}], "lowest_route_along_[-101]": {"highest_hop": 1, "migration_barrier_eV": {"r²SCAN": 3.29, "PBEsol": 3.24, "RPBE": 3.1}}, "lowest_route_along_[1-21]": {"highest_hop": 1, "migration_barrier_eV": {"r²SCAN": 3.29, "PBEsol": 3.24, "RPBE": 3.1}}}, {"defect": "Ta as an interstitial, or on a site beside an interstitial Ir atom", "searched": {"PET-MAD": {"starts": 311, "forms": 127, "paths": 256}, "r²SCAN": {"forms": 11, "paths": 4, "further_tops_looked_at": 13}}, "forms": [{"form": "A", "Ta": {"height_A": 1.26, "neighbours_A": {"O": [1.91, 1.93, 1.97, 2.26], "Ir": [2.42]}, "next_atom_beyond_those_A": 2.8, "Voronoi_volume_A3": 11.6, "from_the_nearest_Ir_site_A": 2.41, "Bader_charge_e": 2.46}, "host_atoms_well_off_their_sites": 2, "over_the_lowest_form_eV": {"r²SCAN": 0.0}}, {"form": "B", "Ta": {"height_A": 1.16, "neighbours_A": {"O": [1.86, 1.91, 2.03, 2.25]}, "next_atom_beyond_those_A": 2.51, "Voronoi_volume_A3": 11.4, "from_the_nearest_Ir_site_A": 2.47, "Bader_charge_e": 2.47}, "host_atoms_well_off_their_sites": 2, "over_the_lowest_form_eV": {"r²SCAN": 0.54}}, {"form": "C", "Ta": {"height_A": 1.09, "neighbours_A": {"O": [1.92, 2.07, 2.12, 2.25, 2.26], "Ir": [2.36]}, "next_atom_beyond_those_A": 2.78, "Voronoi_volume_A3": 10.6, "from_the_nearest_Ir_site_A": 2.17, "Bader_charge_e": 2.46}, "host_atoms_well_off_their_sites": 4, "over_the_lowest_form_eV": {"r²SCAN": 1.62}}], "lowest_form_over_the_lowest_state_of_Ta_here_eV": {"r²SCAN": 0.0, "PBEsol": 0.15, "RPBE": 0.35}, "main_hops": [{"hop": 1, "between_forms": ["C", "B"], "atoms_that_move_A": [["Ta", 2.98], ["O", 1.14], ["O", 0.9]], "Ta_at_the_top": {"height_A": 0.96, "neighbours_A": {"O": [2.0, 2.04, 2.12, 2.14]}, "next_atom_beyond_those_A": 2.39, "Voronoi_volume_A3": 11.1, "Bader_charge_e": 2.35}, "top_over_its_two_ends_eV": {"r²SCAN": [1.06, 2.14]}, "top_over_the_lowest_form_eV": {"r²SCAN": 2.68}}, {"hop": 2, "between_forms": ["one that isn't listed", "one that isn't listed"], "atoms_that_move_A": [["Ta", 2.21], ["O", 1.56], ["O", 1.03], ["O", 0.9], ["O", 0.83], ["O", 0.83]], "Ta_at_the_top": {"height_A": 1.08, "neighbours_A": {"O": [1.85, 1.95, 2.13]}, "next_atom_beyond_those_A": 2.54, "Voronoi_volume_A3": 12.7, "Bader_charge_e": 2.37}, "top_over_the_lowest_form_eV": {"r²SCAN": 2.68}}], "lowest_route_along_[-101]": {"hops_in_a_repeat": 11, "repeat_A": {"[-101]": 6.8, "[1-21]": 7.06}, "highest_hop": 2, "migration_barrier_eV": {"r²SCAN": 2.68, "PBEsol": 2.45, "RPBE": 2.28}}, "lowest_route_along_[1-21]": {"hops_in_a_repeat": 11, "repeat_A": {"[-101]": 6.8, "[1-21]": 7.06}, "highest_hop": 2, "migration_barrier_eV": {"r²SCAN": 2.68, "PBEsol": 2.45, "RPBE": 2.28}}}], "result": {"in the perfect crystal": {"carried_in_r²SCAN_by": "Ta in place of Ir, with one Ir vacancy", "activation_energy_eV": {"r²SCAN": 4.38, "PBEsol": 4.73, "RPBE": 4.11}}, "along [-101]": {"carried_in_r²SCAN_by": "Ta as an interstitial, or on a site beside an interstitial Ir atom", "activation_energy_eV": {"r²SCAN": 2.68, "PBEsol": 2.6, "RPBE": 2.64}}, "along [1-21]": {"carried_in_r²SCAN_by": "Ta as an interstitial, or on a site beside an interstitial Ir atom", "activation_energy_eV": {"r²SCAN": 2.68, "PBEsol": 2.6, "RPBE": 2.64}}, "segregation_energy_eV_negative_if_bound": {"r²SCAN": -2.46, "PBEsol": -2.11, "RPBE": -2.16}, "easiest_top_over_the_lowest_state_in_the_perfect_crystal_eV": {"r²SCAN": 0.22, "PBEsol": 0.48, "RPBE": 0.48}, "easiest_direction_less_the_perfect_crystal_eV": {"r²SCAN": -1.7, "PBEsol": -2.14, "RPBE": -1.48}, "agreement": "The methods agree on the sign. In r²SCAN, PBEsol and RPBE the activation energy is lower along the interface. They span 0.66 eV, or 31% of the largest.", "with_the_segregation_energy_counted": {"about": "That difference plus the segregation energy is the change in the activation energy of the flux of Ta, while it's dilute and in equilibrium with the perfect crystal. A strongly bound one soon fills its sites, and then gains less.", "easiest_direction_less_the_perfect_crystal_eV": {"r²SCAN": -4.16, "PBEsol": -4.25, "RPBE": -3.63}, "agreement": "The methods agree on the sign. In r²SCAN, PBEsol and RPBE that flux has a lower activation energy along the interface. They span 0.62 eV, or 15% of the largest."}, "log10_rates": {"about": "The common logarithm of (kT/h) exp(−E/kT), per second, with that activation energy as E. The prefactor is assumed, and entropies and correlation are left out, so it may be off by a few powers of ten.", "at_100_C": {"easiest direction": {"r²SCAN": -23.3, "PBEsol": -22.2, "RPBE": -22.8, "spread": 1.1}, "perfect crystal": {"r²SCAN": -46.3, "PBEsol": -51.0, "RPBE": -42.6, "spread": 8.4}}, "at_400_C": {"easiest direction": {"r²SCAN": -6.9, "PBEsol": -6.3, "RPBE": -6.6, "spread": 0.6}, "perfect crystal": {"r²SCAN": -19.6, "PBEsol": -22.3, "RPBE": -17.6, "spread": 4.7}}}}, "structures": {"of": "Ta as an interstitial, or on a site beside an interstitial Ir atom, at the interface, relaxed in r²SCAN", "cell_A": [[9.5154, 2.3545, 0.0], [-6.7967, 7.0634, 0.0], [0.8996, 0.0481, 23.8872]], "interface_at_z_A": 11.94, "symbols": "Si Si Si Si O O O O O O O O Ir Ir Ir Ir Ir Ir Ir Ir Ir Ir Ir Ir Ir O O O O O O O O Si Si Si Si O O O O O O O O Si Si Si Si O O O O O O O O Si Si Si Si O O O O O O O O Si Si Si Si O O O O O O O O Ir Ir Ir Ir Ir Ir Ir Ir Ir Ir Ir Ir Ir Ir Ir Ir Ir Ir Ir Ir Ir Ir Ir Ir Ir Ir Ir Ir Ir Ir Ir Ir Ir Ir Ir Ir Ir Ir Ir Ir Ir Ir Ir Ir Ir Ir Ir Ir Ir Ir Ir Ir Ir Ir Ir Ir Ir Ir Ir Ir Ir Ir Ir Ir Ir Ta", "lowest_form_A": [[6.92, 3.02, 21.11], [3.66, 5.94, 20.97], [1.98, 1.24, 21.06], [-1.11, 5.53, 21.12], [6.95, 1.86, 22.28], [3.87, 4.54, 21.79], [-5.1, 6.9, 21.82], [-1.07, 4.18, 21.99], [-1.36, 6.79, 22.16], [1.69, 2.42, 22.22], [2.85, 6.95, 21.95], [6.92, 4.42, 21.89], [-5.23, 6.78, 23.82], [-0.68, 2.0, 0.01], [-2.09, 4.31, 0.05], [-2.53, 6.75, 23.87], [1.99, 2.03, 0.01], [0.62, 4.4, 0.06], [-0.79, 6.67, 0.04], [4.71, 2.02, 0.02], [4.2, 4.46, 23.78], [2.86, 6.81, 23.87], [7.37, 2.01, 0.01], [6.94, 4.45, 23.86], [4.71, 6.74, 0.04], [-2.07, 7.6, 13.04], [1.76, 5.09, 13.21], [-0.73, 0.38, 12.93], [6.07, 5.28, 12.79], [0.66, 7.49, 13.03], [3.39, 2.8, 13.25], [4.85, 7.64, 12.74], [-0.3, 2.89, 13.93], [0.96, 6.32, 14.03], [4.52, 1.81, 13.97], [5.54, 6.52, 13.73], [-0.34, 1.27, 14.15], [5.8, 2.71, 14.4], [2.0, 6.72, 15.19], [1.36, 1.27, 14.37], [-2.84, 4.93, 14.59], [-0.27, 5.52, 14.67], [3.79, 1.35, 15.36], [4.46, 5.89, 14.76], [8.33, 3.09, 15.4], [6.75, 2.8, 15.71], [3.28, 5.96, 15.84], [2.26, 1.07, 15.75], [-1.55, 5.09, 15.55], [6.62, 1.39, 16.45], [2.88, 4.45, 16.29], [-4.85, 6.65, 16.24], [-1.38, 3.69, 16.34], [-1.65, 6.24, 16.69], [1.78, 2.16, 16.83], [3.67, 6.81, 17.14], [6.36, 4.06, 16.66], [-0.72, 7.33, 17.46], [2.42, 3.49, 17.52], [4.01, 8.32, 17.56], [7.32, 5.15, 17.41], [-1.66, 7.97, 18.58], [1.26, 4.2, 18.38], [2.74, 9.15, 18.06], [6.33, 6.05, 18.29], [0.63, 6.68, 18.09], [3.67, 3.09, 18.43], [-4.4, 5.98, 18.73], [-1.1, 2.09, 18.34], [1.25, 5.63, 19.15], [4.46, 2.09, 19.44], [-3.54, 4.79, 19.41], [9.18, 3.27, 19.11], [5.64, 2.92, 20.15], [2.78, 5.88, 19.6], [1.01, 1.49, 19.79], [-2.2, 5.48, 19.96], [0.34, 5.69, 20.46], [3.48, 1.43, 20.53], [5.14, 6.49, 20.6], [8.23, 2.67, 20.24], [-4.8, 5.97, 2.13], [0.64, 1.24, 2.19], [-0.72, 3.59, 2.2], [-2.1, 5.94, 2.21], [3.34, 1.26, 2.13], [2.01, 3.62, 2.18], [0.63, 5.98, 2.12], [-0.73, 8.31, 2.22], [4.7, 3.61, 2.12], [3.34, 5.96, 2.15], [1.99, 8.32, 2.11], [7.43, 3.62, 2.11], [6.05, 5.94, 2.17], [-3.45, 5.18, 4.38], [-4.81, 7.52, 4.36], [0.64, 2.81, 4.39], [-0.72, 5.16, 4.37], [-2.08, 7.53, 4.4], [3.36, 2.82, 4.36], [2.0, 5.18, 4.37], [0.64, 7.52, 4.37], [6.08, 2.81, 4.38], [4.71, 5.16, 4.38], [3.35, 7.52, 4.39], [8.79, 2.82, 4.36], [-2.09, 2.81, 4.35], [-2.09, 4.39, 6.58], [-3.43, 6.75, 6.61], [2.0, 2.04, 6.6], [0.64, 4.39, 6.6], [-0.7, 6.75, 6.6], [4.72, 2.04, 6.61], [3.37, 4.39, 6.62], [2.0, 6.74, 6.6], [7.44, 2.04, 6.6], [6.08, 4.39, 6.58], [4.72, 6.74, 6.6], [-6.16, 6.73, 6.58], [-0.72, 2.04, 6.61], [-0.74, 3.6, 8.8], [-2.07, 5.97, 8.83], [3.38, 1.26, 8.8], [2.01, 3.61, 8.8], [0.66, 5.97, 8.81], [-0.7, 8.3, 8.84], [4.72, 3.61, 8.8], [3.37, 5.94, 8.88], [2.02, 8.3, 8.87], [7.46, 3.62, 8.8], [6.09, 5.98, 8.77], [-4.8, 5.97, 8.76], [0.64, 1.24, 8.77], [0.63, 2.82, 10.96], [-0.73, 5.16, 10.93], [-2.05, 7.55, 11.03], [3.43, 2.84, 11.02], [2.03, 5.21, 11.02], [0.65, 7.52, 11.02], [6.1, 2.83, 10.92], [4.79, 5.17, 10.99], [3.43, 7.55, 11.0], [8.82, 2.85, 10.97], [-2.09, 2.89, 11.01], [-3.44, 5.27, 10.94], [2.01, 0.5, 10.91], [1.46, 3.2, 13.2]], "top_of_the_easiest_route_A": [[6.92, 3.02, 21.11], [3.66, 5.94, 20.97], [1.98, 1.24, 21.06], [-1.11, 5.53, 21.12], [6.95, 1.86, 22.28], [3.87, 4.54, 21.79], [-5.1, 6.9, 21.82], [-1.07, 4.18, 21.99], [-1.36, 6.79, 22.16], [1.69, 2.42, 22.22], [2.85, 6.95, 21.95], [6.92, 4.42, 21.89], [-5.23, 6.78, 23.82], [-0.68, 2.0, 0.01], [-2.09, 4.31, 0.05], [-2.53, 6.75, 23.87], [1.99, 2.03, 0.01], [0.62, 4.4, 0.06], [-0.79, 6.67, 0.04], [4.71, 2.02, 0.02], [4.2, 4.46, 23.78], [2.86, 6.81, 23.87], [7.37, 2.01, 0.01], [6.94, 4.45, 23.86], [4.71, 6.74, 0.04], [-2.1, 7.72, 13.95], [2.05, 5.08, 12.94], [-0.28, 0.04, 12.84], [5.2, 5.36, 13.02], [0.58, 7.31, 13.03], [3.48, 2.81, 13.0], [5.02, 8.0, 13.64], [-0.68, 2.65, 12.8], [1.22, 6.09, 13.87], [4.31, 2.23, 14.21], [5.41, 6.48, 14.12], [-0.34, 1.35, 13.77], [5.63, 3.06, 14.57], [2.24, 6.66, 14.99], [1.08, 1.65, 14.48], [-2.45, 4.69, 14.43], [0.06, 5.22, 14.66], [3.43, 2.07, 15.55], [4.79, 6.0, 15.5], [8.15, 3.4, 14.98], [6.78, 2.96, 15.7], [3.28, 6.12, 16.1], [1.95, 1.49, 15.82], [-1.22, 4.97, 15.57], [6.73, 1.47, 16.31], [2.81, 4.69, 16.65], [-4.83, 7.01, 16.32], [-1.27, 3.64, 16.44], [-1.44, 6.26, 16.52], [1.44, 2.42, 17.03], [3.38, 7.22, 17.24], [6.53, 4.01, 16.9], [-0.66, 7.44, 17.35], [2.26, 3.62, 17.73], [3.95, 8.67, 17.59], [7.3, 5.27, 17.56], [-1.74, 8.08, 18.36], [1.09, 4.33, 18.59], [2.67, 9.57, 17.99], [6.22, 6.3, 18.14], [0.63, 6.86, 18.14], [3.52, 3.13, 18.6], [-4.51, 6.16, 18.82], [-1.25, 2.42, 18.74], [1.21, 5.81, 19.22], [4.43, 2.08, 19.41], [-3.61, 4.93, 19.39], [9.13, 3.5, 19.2], [5.65, 2.84, 20.14], [2.77, 5.95, 19.61], [1.0, 1.63, 19.86], [-2.22, 5.5, 19.95], [0.33, 5.88, 20.54], [3.5, 1.35, 20.52], [5.13, 6.5, 20.55], [8.26, 2.7, 20.28], [-4.8, 5.96, 2.13], [0.64, 1.22, 2.18], [-0.73, 3.58, 2.19], [-2.1, 5.92, 2.21], [3.35, 1.24, 2.13], [2.01, 3.6, 2.17], [0.63, 5.96, 2.13], [-0.73, 8.29, 2.22], [4.69, 3.6, 2.11], [3.34, 5.95, 2.14], [2.01, 8.32, 2.11], [7.44, 3.6, 2.11], [6.06, 5.93, 2.17], [-3.44, 5.14, 4.38], [-4.8, 7.49, 4.36], [0.65, 2.79, 4.38], [-0.72, 5.13, 4.37], [-2.07, 7.5, 4.39], [3.36, 2.79, 4.36], [2.01, 5.14, 4.37], [0.65, 7.49, 4.36], [6.08, 2.78, 4.38], [4.71, 5.13, 4.38], [3.36, 7.48, 4.38], [8.8, 2.79, 4.36], [-2.08, 2.78, 4.35], [-2.07, 4.34, 6.59], [-3.43, 6.7, 6.59], [2.01, 2.0, 6.59], [0.66, 4.35, 6.6], [-0.7, 6.71, 6.58], [4.72, 2.0, 6.6], [3.38, 4.35, 6.61], [2.01, 6.69, 6.59], [7.46, 2.0, 6.58], [6.08, 4.34, 6.57], [4.72, 6.7, 6.59], [-6.15, 6.7, 6.57], [-0.71, 1.99, 6.58], [-0.69, 3.56, 8.77], [-2.03, 5.91, 8.74], [3.36, 1.22, 8.78], [2.01, 3.54, 8.89], [0.68, 5.91, 8.82], [-0.65, 8.26, 8.76], [4.73, 3.55, 8.84], [3.39, 5.87, 8.86], [2.01, 8.25, 8.79], [7.48, 3.54, 8.8], [6.13, 5.85, 8.78], [-4.79, 5.92, 8.74], [0.66, 1.2, 8.8], [0.63, 2.77, 11.01], [-0.75, 5.14, 10.98], [-2.04, 7.5, 10.89], [3.42, 2.75, 11.03], [2.03, 5.11, 11.0], [0.65, 7.46, 11.03], [6.12, 2.74, 10.93], [4.84, 5.16, 11.03], [3.42, 7.48, 10.92], [8.85, 2.7, 10.93], [-2.0, 2.75, 11.0], [-3.42, 5.13, 10.84], [2.08, 0.39, 10.97], [4.05, -0.81, 13.02]]}, "notes_on_the_results": {"doubts": ["For Ta as an interstitial, or on a site beside an interstitial Ir atom, at the interface: its highest hop along [-101] moves 6 atoms at once, by 7.4 Å in all, in a cell only 9.8 Å wide, so its barrier may depend on that width.", "For Ta as an interstitial, or on a site beside an interstitial Ir atom, at the interface: its highest hop along [1-21] moves 6 atoms at once, by 7.4 Å in all, in a cell only 9.8 Å wide, so its barrier may depend on that width."]}, "run_times": ["search for forms and paths on the learned potential PET-MAD, 32 runs (107 to 147 atoms): 2 to 3,888 s each on 8 vCPUs (AMD EPYC, AMD EPYC 9755, Intel Xeon).", "search for forms and paths on the learned potential PET-MAD, 3 runs (145 to 147 atoms): 53 to 8,688 s each on 16 vCPUs (AMD EPYC, AMD EPYC 9755).", "force constants on the learned potential PET-MAD, from which DFT's optimiser starts, 27 runs (145 to 147 atoms): 46 to 340 s each on 8 vCPUs (AMD EPYC, AMD EPYC 9755, Intel Xeon).", "r²SCAN relaxations of forms, paths and saddles in the DFT code, 36 runs (145 to 147 atoms): 12 to 436 s each on one H100.", "r²SCAN single point, with a search for lower electronic states, in the DFT code, 17 runs (107 to 147 atoms): 42 to 74 s each on one H100.", "PBEsol stresses of the perfect crystal, for its lattice, in the DFT code (1 atoms): 5 s on 16 vCPUs (AMD EPYC).", "PBEsol single point, with a search for lower electronic states, in the DFT code, 9 runs (107 to 147 atoms): 24 to 28 s each on one H100.", "RPBE stresses of the perfect crystal, for its lattice, in the DFT code (1 atoms): 5 s on 16 vCPUs (AMD EPYC).", "RPBE single point, with a search for lower electronic states, in the DFT code, 9 runs (107 to 147 atoms): 25 to 30 s each on one H100.", "r²SCAN single point, with a search for lower electronic states, in the DFT code, 2 runs (108 to 146 atoms): 48 to 49 s each on one H200.", "PBEsol single point, with a search for lower electronic states, in the DFT code, 2 runs (108 to 146 atoms): 22 s each on one H200.", "RPBE single point, with a search for lower electronic states, in the DFT code, 2 runs (108 to 146 atoms): 22 to 29 s each on one H200.", "r²SCAN relaxations of forms, paths and saddles in the DFT code, 6 runs (107 to 108 atoms): 319 to 1,277 s each on 8 vCPUs (AMD EPYC 9755, Intel Xeon)."]}